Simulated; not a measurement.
{"formula": "Zn3WN4", "space_group": "Pmn2_1", "property": "point defect", "of": {"defect": "N on Zn's site", "site": ["Zn", "4b", 0.2487, 0.3324, 0.4993]}, "method": {"name": "r²SCAN supercell at one k-point, searched from several starting structures in PBEsol, corrected for its size, and set against HSE06's band edges", "program": "VASP 6.6.1, with our DFT code for the band edges and the permittivity, and pydefect 0.10.1 for the correction", "known_error": "This sort of defect wasn't checked systematically, but donors' levels deeper than 0.1 eV were 0.4 eV from measured ones on average, and anion vacancies' 0.6 eV; formation energies were 0.5 eV off for Schottky and Frenkel pairs, nearly all in halides, and a like calculation of neutral oxygen vacancies was 0.8 eV off."}, "notes": ["The remaining notes are on the crystal's structure and ground state.", "The gap in r²SCAN is typically 20 to 30% too narrow, by our tests."], "caution": "Some of these results are doubtful; see the notes after them.", "structure": {"cell": {"a": 6.514, "b": 5.634, "c": 5.309}, "sites": [["Zn", "2a", 0, 0.1676, 0], ["Zn", "4b", 0.2487, 0.3324, 0.4993], ["W", "2a", 0, 0.83, 0.5], ["N", "2a", 0, 0.1433, 0.6163], ["N", "2a", 0, 0.8292, 0.1498], ["N", "4b", 0.2366, 0.6735, 0.6159]], "relaxed_in": "r²SCAN", "starting_structure": "a calculated one from the Materials Project"}, "values": {"host_band_gap_eV": 3.84, "stable_charges": [3, 1, 0, -1, -2, -3], "transition_levels": [{"charges": "+3/+1", "above_valence_band_eV": 0.76, "below_conduction_band_eV": 3.08}, {"charges": "+1/0", "above_valence_band_eV": 1.31, "below_conduction_band_eV": 2.53}, {"charges": "0/-1", "above_valence_band_eV": 1.58, "below_conduction_band_eV": 2.26}, {"charges": "-1/-2", "above_valence_band_eV": 2.3, "below_conduction_band_eV": 1.55}, {"charges": "-2/-3", "above_valence_band_eV": 3.15, "below_conduction_band_eV": 0.7}], "formation_energy_with_fermi_level_at_valence_band_top_eV": {"+3": 3.66, "+2": 4.56, "+1": 5.18, "0": 6.5, "-1": 8.08, "-2": 10.37, "-3": 13.52}, "formation_energy_with_fermi_level_in_mid_gap_eV": 6.15, "growth_for_these_energies": {"chemical_potentials_from_elements_at_0_K_eV": {"N": -0.78, "Zn": 0.0}, "in_equilibrium_with": ["elemental Zn", "solid W₂N₃ from the Materials Project"]}, "unpaired_electrons": {"+3": 0, "+1": 0, "0": 1, "-1": 0, "-2": 1, "-3": 0}, "capture_of_a_carrier": {"charge_before": 0, "captures": "electron", "zero_phonon_line_eV": 2.26, "relaxation_energy_eV": 0.58, "mean_phonon_energy_meV": 75, "huang_rhys_factor": 7.7, "classical_barrier_to_nonradiative_capture_eV": 1.21, "emission_peak_if_radiative_eV": 1.68, "emission_width_at_300_K_eV": 0.52}}, "ground_state": {"method": "r²SCAN", "program": "our DFT code", "energy_above_hull_meV_per_atom": 0, "magnetic_order": "none"}, "notes_on_the_results": {"notes": ["Charges from +3 to −3 were calculated, in a supercell of 64 atoms whose images lie 10.1 Å apart. There, at one mean-value k-point, away from Γ, VASP relaxed 31 defect structures with PBEsol, and then, with r²SCAN, the best at each charge that the defect held. A relaxation stops, often at its first step in the second functional, once it is predicted to gain under 4 meV more in the first or 8 meV in the second, and that gain is counted. One that runs out of steps may have up to 50 meV left. The size correction (after Kumagai and Oba) uses a static permittivity of 11.4 to 13.6 by axis. Of two sites it is on the one that is lowest at a charge of +3, by 0.20 eV in PBEsol. Its other charges were started only there, and on another site its levels may differ.", "Aligned by the mean electrostatic potential, HSE06's valence-band top lies 0.57 eV below r²SCAN's, and its conduction-band bottom 0.25 eV above r²SCAN's, whose gap is 3.02 eV with the supercell's settings. These values leave out spin–orbit coupling, which hardly changes the ground state's gap. Unless it is said below, a deep level stays put while those edges move, so its depth changes by that edge's shift.", "The level (+3/+1) takes more than one electron at once (negative U), and there the charge +2 lies 0.14 eV higher.", "At a charge of +3, it has 3 N at 1.34 to 1.38 Å, where Zn had 4 N at 2.03 Å (of which 1 N is now 2.89 Å away), and lies 0.7 Å off the site, and 2 N atoms have moved 0.6 to 0.7 Å towards the defect's site. At a charge of +1, it has 2 N at 1.35 Å, where Zn had 4 N at 2.03 Å (of which 2 N are now 2.57 to 3.20 Å away), and lies 1.0 Å off the site. At a charge of 0, with one unpaired electron and 52% of the atoms' spin on two N, it has 1 N at 1.22 Å, where Zn had 4 N at 2.03 Å (of which 3 N are now 2.49 to 3.05 Å away), and lies 1.1 Å off the site. At a charge of −1, it has 1 N at 1.28 Å, where Zn had 4 N at 2.03 Å (of which 3 N are now 2.64 to 3.15 Å away), and lies 1.2 Å off the site. At a charge of −2, with one unpaired electron and 51% of the atoms' spin on one N, it has 1 N at 1.38 Å, where Zn had 4 N at 2.03 Å (of which 3 N are now 2.68 to 3.01 Å away), and lies 1.2 Å off the site.", "By these energies the crystal can't form from N₂ at 1000 K and 1 bar (−1.03 eV for N), so the growth that needs the least of that gas is taken, whether or not it is the best.", "At a charge of 0 the defect can capture an electron from the conduction-band bottom, which frees 2.26 eV. The atoms then move, by 1.8 amu^½ Å in mass-weighted distance, and give 0.58 eV to phonons, so the emission peaks at 1.68 eV. Of that relaxation, 0.16 eV is the correction for the cell's size, mostly for the ions' polarisation beyond it. The motion and its forces are only those within the cell. By the forces that set off that motion, the phonons' mean energy is 75 meV, and so the Huang–Rhys factor is 7.7. That makes the band 0.49 eV wide at half its height in the cold, and 0.52 eV at 300 K. The two states' parabolas cross 1.2 eV up, which is the classical barrier to capture without light. Any error in HSE06's gap passes into these energies. Stiff modes rule the phonons' mean energy, so the Huang–Rhys factor is a lower bound. In our tests in GaN, this method's emission peaks were 0.15 to 0.9 eV too low.", "Its structure at a charge of −3 isn't described here, and may differ by bonds that are broken or made. Only the nearest neighbours are listed, so longer bonds may be left out. HSE06 often makes so wide a gap too narrow, by a few tenths of an eV or, in the widest, by over 2 eV, so levels may lie further from one edge or both than is given, and one just inside the true gap may be missed. The edges' error also passes into the formation energies of charged states, and of those with a shallow or localised carrier."]}, "run_times": {"this_property": ["Our DFT code, r²SCAN single point (16 atoms, 48 k-points): 11 s on 4 vCPUs (AMD EPYC).", "Our DFT code, HSE06 single point with band energies (16 atoms, 54 k-points, bands at 6 k-points): 1.8 min on 16 vCPUs (AMD EPYC).", "Our DFT code, r²SCAN single point with band energies (16 atoms, 108 k-points, bands at 4 k-points): 21 s on 4 vCPUs (AMD EPYC).", "Our DFT code, r²SCAN DFPT Γ-point phonons, permittivity and Born charges with their ground state (16 atoms, 48 k-points, further k-points of its own for the field's response): 45 s on 16 vCPUs (AMD EPYC).", "pydefect, finite-size charge corrections, 44 runs: 2 to 4 s each on 4 vCPUs, summing to 1.9 min.", "Its runs, timed or not, include those on the perfect crystal, and any on an element, but not those behind its hull of competing phases."]}}